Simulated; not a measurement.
{"property": "XPS core-level shifts at a defect", "host": "germanium", "formula": "Ge", "space_group": "Fd-3m", "defect": "B on a site of Ge next to N on a site of Ge", "symbol": "B_Ge–N_Ge(0)", "charge": 0, "series": ["Core-level shifts of N in germanium", "Core-level shifts of the host's atoms around a guest on a site of Ge next to N on a site of Ge in germanium"], "method": "Every value is calculated by DFT, and not measured, in the plane-wave PAW program VASP 6.6.1. The cell has 216 sites, on the measured lattice (at 298 K, doi:10.1107/S0021889875010965), with one mean-value k-point, a cutoff of 410 eV, a finer grid for the density than usual and the PAW files B_GW, Ge_GW and N. The Ge that gets a hole has Ge_d_GW instead, whose d shell is in the valence, both with the hole and without, but not in the relaxation or the table of atoms. The start is the lowest state of this charge in an earlier search of many sites, shapes and spins, in r²SCAN and HSE06. Its relaxation is in the meta-GGA r²SCAN, as a closed shell. That state's bonds, charges and core levels are used to choose at most three atoms, within 5.5 Å of the defect. On that structure, r²SCAN, the screened hybrid HSE06 and the GGA PBEsol give each one's binding energy as the difference of two total energies (ΔSCF), without and with a whole core hole. Its electron leaves the cell, the valence electrons relax, and the atoms and the other core electrons are held. The hole has no spin, and there is no spin–orbit coupling. Such an energy holds a constant of the PAW file, so only its shift is given, from a reference in the same supercell. Our own code aligns each cell with the perfect one by its far atoms' core levels, and takes out the potential of a charged defect's images, as Kumagai and Oba's point charges (Phys. Rev. B 89, 195205) in the crystal's calculated static permittivity. Bader charges are from critic2, with the smooth valence density summed in the whole density's basins, so they can differ from all-electron ones. The warm-ups start from neutral atoms' density, which in a charged cell draws a harmless warning from VASP's mixer (BRMIX).", "definitions": "A positive shift is to a higher binding energy. It's that between two peaks of one sample, with one Fermi level, in the limit of few defects. A defect that moves the Fermi level also moves all the peaks together, which isn't counted. A charged defect's own potential is counted, with no screening by free carriers or by a nearby defect of the other sign. The initial-state part is from the Kohn–Sham core level in the ground state, and the screening part is the rest, which is negative where the electrons screen the hole better than at the reference. The final state is the one that an SCF with a closed shell reached, and there are no satellites, widths or intensities. Few atoms lie beside a dilute defect, so a shift doesn't show that its peak could be seen. A small v is a vacancy.", "lab_check": "This method missed its lab check, whose mark was a mean miss of 25%. On 36 shifts of a host's atom with one or two known bonds changed, r²SCAN's mean miss was 0.63 eV, or 56% of the measured shifts' mean size (59% in HSE06 and 52% in PBEsol). Of the 34 that were measured at 0.3 eV or more, it gave 33 the right sign and 1 almost no shift, but it gave the smaller shift of Si–H in silicon the wrong sign. All are lines of O, C, Si, Ge or As, so no metal's line was checked, and none was measured at a lone defect in a bulk crystal. They are of the same bond at a surface, at an interface or in a film, where its strain, screening and charge differ. Our shift was too large in 13 of the 14 where our defect was charged (mostly O–H), and too small in 15 of the 22 where it was neutral. On 6 shifts between two forms of a guest, mostly in heavily doped or implanted samples, r²SCAN's mean miss was 2.55 eV (89%), with every sign right. Most of that miss is from two shifts in SiO₂ between forms of opposite charge, which it made about 2.5 times too large.", "known_error": "In our tests in r²SCAN, a cell about twice as large moved 35 shifts at 16 charged defects by a mean 0.02 eV (1.5% of their mean size) and at most 0.08, and 12 shifts at 6 neutral ones by a mean 0.04 eV (6%) and at most 0.15, at a deep defect in silicon. A cutoff of 600 eV with harder PAW files for the light elements moved 20 shifts by a mean 0.01 eV (0.7%). Like atoms' core levels in the perfect cells differ by up to 0.04 eV, and mostly by under 0.01, so a shift of under 0.1 eV means little. Searching 61 defects again, with three times the random moves, found a lower state at 7 of their 183 stable charges (4%).", "notes": ["With one k-point, atoms that should be alike beside a deep defect in silicon can differ in their places and shifts, and the most shifted of them is the one given. This host's narrow gap probably gives it the same error.", "In our test on one pair of gas molecules, the frozen core of this PAW file for B made the B 1s shift 7% larger than all-electron ΔSCF's in PySCF."], "lines": [{"line": "B 1s", "atom": "B1", "which": "the defect's own B", "neighbours_in_r²SCAN": "3 Ge at 2.07 to 2.08 Å", "Bader_charge_in_r²SCAN_e": -0.25, "against": "the line of B_Ge(-1) in the same crystal", "no_value": {"r²SCAN": "With the core hole, the far atoms feel about half of the usual charge or less, by a rough test of ours. So unless a filled defect level is only polarised, the valence band may have given the defect much of an electron, leaving a hole spread over the cell, whose energy this cell can't give."}}, {"line": "N 1s", "atom": "N2", "which": "the defect's own N", "neighbours_in_r²SCAN": "3 Ge at 1.96 Å", "Bader_charge_in_r²SCAN_e": -1.37, "against": "the line of N_Ge(-1) in the same crystal", "note": "With the hole the lowest empty level lies only 0.12 eV in PBEsol above the highest filled one, at this k-point. So some charge may have fallen towards that hole, or another final state may lie close by, and this shift is less sure.", "shift_eV": {"r²SCAN": 0.51, "HSE06": 0.52, "PBEsol": 0.43}, "agreement_between_methods": "The three methods agree on the sign. They span 0.09 eV, or 18% of their mean size.", "parts_in_r²SCAN_eV": {"initial_state": 0.45, "screening": 0.06}, "alignment_and_images_included_in_r²SCAN_eV": 0.11, "reference_sites_in_r²SCAN": [{"neighbours": "3 Ge at 1.94 to 1.95 Å", "Bader_charge_e": -1.38}]}, {"line": "Ge 2p", "atom": "Ge4", "which": "the Ge whose bonds the defect changes most, or one of several such, which is on or near a site of its own, 2.0 Å from the nearest part of the defect", "neighbours_in_r²SCAN": "1 N at 1.96 Å and 3 Ge at 2.47 to 2.52 Å", "Bader_charge_in_r²SCAN_e": 0.5, "against": "the line of Ge in the perfect crystal", "note": "With the hole the lowest empty level lies only 0.13 eV in PBEsol above the highest filled one, at this k-point. So some charge may have fallen towards that hole, or another final state may lie close by, and this shift is less sure.", "shift_eV": {"r²SCAN": 0.47, "HSE06": 0.49, "PBEsol": 0.41}, "agreement_between_methods": "The three methods agree on the sign. They span 0.08 eV, or 18% of their mean size.", "parts_in_r²SCAN_eV": {"initial_state": 0.33, "screening": 0.14}, "alignment_and_images_included_in_r²SCAN_eV": -0.05, "reference_sites_in_r²SCAN": [{"neighbours": "4 Ge at 2.45 Å", "Bader_charge_e": 0.0}]}], "structure_in_r²SCAN": {"shape": "One B lies 0.60 Å from a 4-fold site of Ge, with 3 Ge at 2.07 to 2.08 Å. One N lies 0.49 Å from a 4-fold site of Ge, with 3 Ge at 1.96 Å. Those two atoms are 3.54 Å apart.", "largest_force_eV_per_Å": 0.03, "triplet_above_the_closed_shell_at_this_structure_and_k_point_eV": 0.49, "references": {"B_Ge(-1)": "One B lies on a 4-fold site of Ge, with 4 Ge at 2.14 to 2.15 Å.", "N_Ge(-1)": "One N lies 0.86 Å from a 4-fold site of Ge, with 3 Ge at 1.94 to 1.95 Å."}, "primitive_cell_Å": ["0.0000 2.8289 -2.8289", "-2.8285 -2.8288 0.0000", "0.0000 2.8289 2.8289"], "supercell_matrix": [[3, 6, 3], [3, 0, 3], [3, 0, -3]], "nearest_image_Å": 17}, "run_times": ["r²SCAN relaxation in VASP, with core levels and a triplet's single point, 3 runs (216 atoms): 1,087 to 2,223 s each on 16 vCPUs (AMD EPYC).", "r²SCAN relaxation of the perfect cell in VASP, with core levels (216 atoms): 403 s on 16 vCPUs (AMD EPYC).", "r²SCAN single point in VASP, and its Bader charges in critic2, 4 runs (216 atoms): 897 to 1,095 s each on 16 vCPUs (AMD EPYC).", "r²SCAN single points without a core hole and with each, in VASP, from a semilocal warm-up, 5 runs (216 atoms): 751 to 1,853 s each on 16 vCPUs (AMD EPYC, Intel Xeon).", "HSE06 single point without a core hole, in VASP, from a semilocal warm-up, 5 runs (216 atoms): 1,335 to 2,746 s each on 16 vCPUs (AMD EPYC, Intel Xeon).", "HSE06 single point with a core hole, in VASP, from a semilocal warm-up, 4 runs (216 atoms): 1,995 to 3,210 s each on 16 vCPUs (AMD EPYC, Intel Xeon).", "PBEsol single points without a core hole and with each, in VASP, from a semilocal warm-up, 4 runs (216 atoms): 379 to 1,122 s each on 16 vCPUs (AMD EPYC).", "PBEsol single point without a core hole, in VASP, from a semilocal warm-up (216 atoms): 180 s on 16 vCPUs (AMD EPYC)."]}